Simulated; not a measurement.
{"formula": "LiMn2F7", "space_group": "C2/c", "property": "refractive index and optical absorption", "method": {"name": "r²SCAN+U by independent particles, moved to HSE06's gap, without excitons, local fields, phonons or spin–orbit coupling", "program": "dft", "known_error": "We have no test on magnets, and in our tests on 54 other crystals with direct gaps over 1.2 eV, it missed the refractive index measured below the gap by 3% on average."}, "notes": ["Those differ slightly, which adds to the error of any difference between the runs, and can by itself fail a check.", "The onsets share the error of HSE06's gap. In our tests on 44 magnetic insulators of 3d metals, HSE06 missed the measured gap, mostly an edge of absorption, by 0.7 eV on average, and was usually too wide.", "Coordinates of k are in the reciprocal axes of the conventional cell.", "The remaining notes are on the crystal's structure and ground state.", "In our tests on five chlorides and bromides, the gap in r²SCAN with a U was up to 1.5 eV too narrow. We have tested no fluoride, whose gap may be several eV too narrow.", "r²SCAN+U can choose the wrong magnetic order, or give one to a crystal that really has none."], "caution": "Some of these results are doubtful; see the notes after them.", "structure": {"cell": {"a": 16.83, "b": 4.736, "c": 5.66, "beta": 86.51}, "sites": [["Li", "4c", 0.25, 0.25, 0], ["Mn", "8f", 0.1047, 0.2427, 0.7083], ["F", "4e", 0, 0.5993, 0.25], ["F", "8f", 0.0721, 0.0568, 0.3941], ["F", "8f", 0.1403, 0.4462, 1.0284], ["F", "8f", 0.2062, 0.0974, 0.699]], "relaxed_in": "r²SCAN+U (U = 1.7 eV on Mn)", "starting_structure": "a calculated one from the Materials Project"}, "values": {"refractive_index_at_long_wavelengths": 1.63, "electronic_permittivity": 2.64, "refractive_index_at_589_nm": 1.67, "refractive_index_at_589_nm_by_polarisation": {"at 39° from a": 1.62, "at 42° from c": 1.69, "along b": 1.7}, "birefringence_at_long_wavelengths": 0.067, "birefringence_at_589_nm": 0.079, "abbe_number": 17, "onset_of_direct_absorption_at_1_per_μm_eV": 3.43, "onset_above_band_gap_eV": 0.12, "onset_of_direct_absorption_at_10_per_μm_eV": 3.87, "direct_absorption_at_589_nm_per_μm": 0, "efficiency_of_an_ideal_solar_cell_0.5_μm_thick_by_direct_absorption_percent": 1.5}, "ground_state": {"method": "r²SCAN+U", "program": "dft", "energy_above_hull_meV_per_atom": 12, "magnetic_order": "ferromagnetic", "kind_of_order_is_decided_in_this_method": false}, "notes_on_the_results": {"notes": ["Every transition is moved up by 1.74 eV, which makes the least direct gap 3.43 eV, as in HSE06. The band gap in HSE06 is 3.31 eV, and without phonons nothing is absorbed between the two.", "The transition across r²SCAN+U's least direct gap, at the zone-boundary point k = (1, 0, 0), is forbidden or nearly so: its Kane energy 2|p|²/m is under 0.01 eV. No transition at that point up to 3.0 eV higher has a mean Kane energy of 1 eV.", "Some polarisation reaches 1 per μm at 3.43 eV, and at 3.71 eV all of them do, a spread of 0.29 eV. The first polarisation lies perpendicular to the ab plane and the last at 14° from a, 74° apart.", "The mean indices, the absorption, its onsets and the efficiency are from n and k averaged over the three principal polarisations, whose permittivities are the eigenvalues of the complex tensor. The electronic permittivity is the mean of those eigenvalues in the static limit, and so needn't be the mean index squared.", "The shift exceeds the gap that it corrects, so the strength of the absorption near the edge is uncertain. Where that absorption is strong, the index is uncertain too, even at long wavelengths. In a magnet one shift for all transitions is crude, and those within an ion's own shell, which colour many such crystals, are missing.", "The remaining notes are on the crystal's structure and ground state.", "The magnetic order is undecided, since the lowest states are too close to rank with confidence.", "The gap depends on the order: in r²SCAN+U and on the same k-points, another state, with opposed spins and no net moment, has a gap that is 0.05 eV wider.", "The search for the ground state also went on from the structure and moments of another calculation of this crystal, which had ended lower than its usual starts, and whose times aren't counted here. That calculation began from its own structure, in space group C2/c, which may have been a measured one."]}, "run_times": {"this_property": ["HSE06 single point with band energies (20 atoms, 36 k-points, bands at 4 k-points, spin-polarised): 54 s on 16 vCPUs (Intel Xeon).", "PBEsol+U single point (20 atoms, 15 k-points, spin-polarised): 10 s on 4 vCPUs (Intel Xeon).", "PBEsol+U single point (20 atoms, 15 k-points, spin-polarised): 5 s on 16 vCPUs (Intel Xeon).", "PBEsol+U search for the lowest filling of the orbitals (20 atoms, 15 k-points, spin-polarised, light settings): 16 s on 4 vCPUs (Intel Xeon).", "HSE06 single point with band energies (20 atoms, 36 k-points, bands at 4 k-points, spin-polarised): 11 min on 16 vCPUs (Intel Xeon).", "r²SCAN+U single point with independent-particle optics, 2 runs (20 atoms, 196 k-points, spin-polarised): 46 s (1 k-point for the optics, 48 empty bands) and 17 min (73 empty bands, k·p interpolation between the k-points) on 16 vCPUs (Intel Xeon).", "Together these used 8.0 vCPU-hours."]}}